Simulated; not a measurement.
{"title": "Later ligand exchange, on hydroxylated anatase TiO₂(001), with 4.7 terminal OH per nm²: first Ti(OEt)₄ monomer binds at O–H and loses OEt as EtOH; and in this step the grafted group loses OEt as EtOH to another O–H", "sort": "later ligand exchange", "process": "Steps of this sort occur in a precursor's half-cycle of atomic layer deposition. These molecules and this surface are one of many combinations that were calculated for comparison, and need not be a working process.", "equation": "O–H* + O–Ti(OEt)₃* → (O)₂Ti(OEt)₂* + EtOH", "notation": "A star marks what is bound to the surface. The atoms before a grafted atom count the surface's hydrogens that its ligands have taken, and it may be bonded to more. OEt is ethoxo.", "surface": "hydroxylated anatase TiO₂(001), with 4.7 terminal OH per nm², carrying the product of O–H* + Ti(OEt)₄ → O–Ti(OEt)₃* + EtOH. Its Ti atom is bonded to one O and one OH of the face's own", "molecules": ["Ti(OEt)₄, tetraethoxotitanium", "EtOH, ethanol"], "series": [{"series": "on several surfaces: first Ti(OEt)₄ monomer binds at X–H and loses OEt as EtOH; and in this step the grafted group loses OEt as EtOH to another X–H", "what_changes": "the surface", "here": "hydroxylated anatase TiO₂(001), with 4.7 terminal OH per nm²"}, {"series": "on hydroxylated anatase TiO₂(001), with 4.7 terminal OH per nm²: first TiL₄ binds at O–H and loses L as HL; and in this step the grafted group loses L as HL to another O–H", "what_changes": "the ligand L", "here": "OEt"}, {"series": "on hydroxylated anatase TiO₂(001), with 4.7 terminal OH per nm²: Ti(OEt)₄ monomer loses one OEt after another, the first as it arrives from the gas", "what_changes": "the number of ligands already lost", "here": 1}], "method": {"slab": "The slab was cut from the bulk crystal, with 4 trilayers, of which the lowest 2 are held. Split water has opened every third row of its Ti–O–Ti bridges, at places that were sought with the learned potential PET-MAD and ranked in r²SCAN+rVV10. Its back has the same ending, which is held too. The cell has r²SCAN+rVV10's own lattice constants. The spacing of the opened rows is this cell's, and the slab leaves out the real clean face's reconstruction. One OH in six gives no hydrogen bond. For this record DFT relaxed all but the 63 held atoms of the slab's 150 (Ti₃₇C₆H₂₆O₈₁), in a periodic cell of 11.33 by 11.33 Å at 90° (1.28 nm²) that is 27.5 Å high.", "dft": "Plane-wave PAW DFT in our DFT code, with a cutoff of 540 eV (around which the plane waves fade out), a 2×2 mesh of k-points shifted from Γ by 0.5 and 0.5 of a step, Gaussian smearing of 0.01 eV and a dipole correction. Each gas is one molecule in a box, at the same cutoff. Structures were converged on r²SCAN+rVV10's own forces, to 0.03 eV/Å unless a doubt says otherwise, by our optimiser, in which a learned potential only chooses the next point. Each energy is then a single point with a search for lower electronic states, magnetic ones included. The values in HSE06-D3(BJ), rev-vdW-DF2, RPBE and ωB97M-V are such single points on r²SCAN+rVV10's structures, and not those methods' own minima or saddles. RPBE has no dispersion term, so can put a state that dispersion binds, as it does a large adsorbed molecule, far too high.", "search": "Paths were searched with the potential PET-MAD (PET-MAD-S 1.6, learned from r²SCAN without spin), with D3(BJ) added. From 30 choices of reacting atoms it relaxed 209 poses with the bonds half made, tried to climb from 32 of them to saddles, and drove the bonds from 20 other starts, and found 28 paths, repeats included. The choices were of these sorts: at an OH bonded to three Ti, with that group's own hydrogen; at an OH bonded to one Ti, with that group's own hydrogen; at an OH bonded to one Ti, with the proton of a neighbour, an OH bonded to one Ti; at an O atom bonded to three Ti, with the proton of a neighbour, an OH bonded to one Ti. A second learned potential made 187 further searches for saddles. The path that is given began as the second potential's proposal. 8 of the lowest paths were then tried in DFT. The record gives one that runs downhill from the gas if there is one, and otherwise the lowest, preferring those without side reactions. Each saddle has a negative curvature in DFT, and was followed down on both sides. A lower path, or another reaction altogether, may exist.", "zero_point_terms": "They are harmonic, from the vibrations of 20 atoms at and around the reacting bonds, with all the others held. Each is for r²SCAN+rVV10's own states, and needn't suit a method whose value is between others.", "warnings": "The optimiser's points go through the program's interface for dynamics, which can warn of a trajectory's energy whenever the search jumps to an unrelated structure. A real change of electronic state at a given structure shows against its single point, and is then listed as a doubt."}, "known_errors": ["This sort of step missed our check against measurements. Against 4 measured apparent activation energies, of silanes with silica's OH and of water with Al–CH₃, with zero-point terms added, r²SCAN+rVV10 was off by 0.27 eV on average (31% of their mean size), and too low in 2. On the same structures the error was 0.26 eV (30%) in HSE06-D3(BJ), 0.28 eV (33%) in rev-vdW-DF2, 0.48 eV (56%) in RPBE. Of 5 differences over 0.3 eV between those cases, r²SCAN+rVV10 had the right sign in 3, and was off by 0.45 eV (55%) on average. One reference was measured in supercritical CO₂, and one is our slope through two measured rates. No barrier of a metal precursor, or on a nitride, was checked. As a rough test of energies, one molecule's ligand exchanges in r²SCAN+rVV10 released this share of a whole cycle's measured heat, which includes the film's condensation: 72% for Al₂O₃.", "In 97 random steps of this kind, searched with one potential, a second search with twice the tries found a path more than 0.1 eV lower, or one with no barrier, in 16, where barriers averaged 0.9 eV. Three slower ones hadn't ended, and neither search can find a mechanism that wasn't among its routes.", "On our structures, mostly of non-metals, VASP's single points repeated 133 of r²SCAN+rVV10's barriers to 0.008 eV on average (1% of their mean size), and 159 reaction energies to 0.012 eV (1%). A finer k-mesh moved such values by under 0.01 eV on average (under 1%), and by 0.17 eV at most.", "Energies are electronic ones, extrapolated to no smearing, with no zero-point, thermal or entropy terms and no spin–orbit coupling. They hold for this slab and coverage, and the slab's size wasn't varied for this case."], "doubts": ["Some of these results are doubtful; see the notes after them."], "reacting_bonds": {"site_and_mechanism": "at an OH bonded to three Ti, with that group's own hydrogen", "bonds_to_form": ["H122–O145"], "bonds_to_break": ["O118–H122"], "bonds_free_to_break_or_stay": ["Ti104–O145", "Ti126–O145"]}, "outcome": "One saddle was found on the path. The path's largest rise is from the surface before the step to the products apart.", "values": [{"quantity": "barrier", "definition": "The energy of the saddle less that of the surface before the step. The path itself starts 0.63 eV above the latter, and no barrier between those two was calculated.", "eV": {"r²SCAN+rVV10": 0.86, "HSE06-D3(BJ)": 0.71, "rev-vdW-DF2": 0.66, "RPBE": 0.02, "ωB97M-V": 0.95}, "agreement": "The slab's 4 methods with dispersion span 0.29 eV, or 34% of r²SCAN+rVV10's value.", "zero_point_term_to_add_eV": {"r²SCAN+rVV10": -0.14}}, {"quantity": "reverse barrier", "definition": "The energy of the saddle less that of the path's end.", "eV": {"r²SCAN+rVV10": 0.44, "HSE06-D3(BJ)": 0.43, "rev-vdW-DF2": 0.38, "RPBE": 0.33, "ωB97M-V": 0.58}, "agreement": "The slab's 4 methods with dispersion span 0.20 eV, or 45% of r²SCAN+rVV10's value.", "zero_point_term_to_add_eV": {"r²SCAN+rVV10": -0.14}}, {"quantity": "largest rise", "definition": "Each method's own largest rise from one state to a later one, between the reactants and the products, among the states that it calculated. In r²SCAN+rVV10 it's from the surface before the step to the products apart.", "eV": {"r²SCAN+rVV10": 1.09, "HSE06-D3(BJ)": 0.85, "rev-vdW-DF2": 0.84, "RPBE": 0.02, "ωB97M-V": 1.0}, "agreement": "The slab's 4 methods with dispersion span 0.25 eV, or 23% of r²SCAN+rVV10's value.", "zero_point_term_to_add_eV": {"r²SCAN+rVV10": -0.07}}, {"quantity": "reaction energy", "definition": "The energy of the products apart less that of the surface before the step. It's negative where the step releases energy. The surface after was relaxed from this path's end, and may not be in its lowest form.", "eV": {"r²SCAN+rVV10": 1.09, "HSE06-D3(BJ)": 0.85, "rev-vdW-DF2": 0.84, "RPBE": -0.48, "ωB97M-V": 1.0}, "agreement": "The slab's 4 methods with dispersion agree on the sign, and span 0.25 eV, or 23% of r²SCAN+rVV10's value. RPBE, without dispersion, has the opposite sign to r²SCAN+rVV10.", "zero_point_term_to_add_eV": {"r²SCAN+rVV10": -0.07}}, {"quantity": "reaction energy to the lowest product found", "definition": "The same equation's energy, to the lowest product of a separate search over sites and conformers, which a learned potential proposed and DFT relaxed. No path to that product was calculated. This case's series take this value. Its route or site, before it relaxed: at an OH bonded to three Ti, with that group's own hydrogen. In it Ti104 is bonded to O118, O111, O95, O98 and O85; O118 is bonded to Ti104 and Ti126; Ti126 is bonded to O137, O119, O118 and O129.", "eV": {"r²SCAN+rVV10": 1.04, "HSE06-D3(BJ)": 0.79, "rev-vdW-DF2": 0.76, "RPBE": -0.57, "ωB97M-V": 0.97}, "agreement": "The slab's 4 methods with dispersion agree on the sign, and span 0.28 eV, or 27% of r²SCAN+rVV10's value. RPBE, without dispersion, has the opposite sign to r²SCAN+rVV10."}, {"quantity": "reaction energy before anything leaves", "definition": "The energy of the path's end less that of the surface before the step.", "eV": {"r²SCAN+rVV10": 0.42, "HSE06-D3(BJ)": 0.28, "rev-vdW-DF2": 0.27, "RPBE": -0.31, "ωB97M-V": 0.37}, "agreement": "The slab's 4 methods with dispersion agree on the sign, and span 0.15 eV, or 36% of r²SCAN+rVV10's value. RPBE, without dispersion, has the opposite sign to r²SCAN+rVV10.", "zero_point_term_to_add_eV": {"r²SCAN+rVV10": 0.0}}, {"quantity": "desorption energy of what leaves", "definition": "The energy of the products apart less that of the path's end. It includes the surface's relaxation afterwards, and no barrier to it was searched for.", "eV": {"r²SCAN+rVV10": 0.67, "HSE06-D3(BJ)": 0.58, "rev-vdW-DF2": 0.56, "RPBE": -0.17, "ωB97M-V": 0.63}, "agreement": "The slab's 4 methods with dispersion agree on the sign, and span 0.11 eV, or 16% of r²SCAN+rVV10's value. RPBE, without dispersion, has the opposite sign to r²SCAN+rVV10.", "zero_point_term_to_add_eV": {"r²SCAN+rVV10": -0.07}}], "rate_constants": {"about": "log₁₀ of rates in s⁻¹ over one saddle at one site, by harmonic transition-state theory. Each takes its method's energies, and r²SCAN+rVV10's quantum vibrations of the atoms that the zero-point terms cover, with those under 50 cm⁻¹ raised to that. The spread is that of the methods with dispersion. It isn't the whole error, since tunnelling, other paths, anharmonic motion and the other atoms' entropy are left out. None is given where a barrier is too low for the theory, or from a molecule that the method binds by under 3kT. They haven't been checked against measurements, and aren't rates of growth or etching.", "tables": [{"of": "From the surface before the step over the saddle. The products lie above this saddle, so the whole step can be far slower.", "rates": [{"celsius": 100, "log10_per_second": {"r²SCAN+rVV10": 3.6, "HSE06-D3(BJ)": 5.7, "rev-vdW-DF2": 6.4, "RPBE": null, "ωB97M-V": 2.4}, "spread_in_decades": 4.0}, {"celsius": 200, "log10_per_second": {"r²SCAN+rVV10": 5.8, "HSE06-D3(BJ)": 7.4, "rev-vdW-DF2": 8.0, "RPBE": null, "ωB97M-V": 4.8}, "spread_in_decades": 3.2}, {"celsius": 300, "log10_per_second": {"r²SCAN+rVV10": 7.2, "HSE06-D3(BJ)": 8.5, "rev-vdW-DF2": 9.0, "RPBE": null, "ωB97M-V": 6.4}, "spread_in_decades": 2.6}, {"celsius": 400, "log10_per_second": {"r²SCAN+rVV10": 8.2, "HSE06-D3(BJ)": 9.3, "rev-vdW-DF2": 9.7, "RPBE": null, "ωB97M-V": 7.5}, "spread_in_decades": 2.2}]}, {"of": "Backwards from the path's end over the saddle. The molecule can desorb instead, so this doesn't rank gases by how readily they react.", "rates": [{"celsius": 100, "log10_per_second": {"r²SCAN+rVV10": 8.5, "HSE06-D3(BJ)": 8.6, "rev-vdW-DF2": 9.2, "RPBE": null, "ωB97M-V": 6.5}, "spread_in_decades": 2.7}, {"celsius": 200, "log10_per_second": {"r²SCAN+rVV10": 9.4, "HSE06-D3(BJ)": 9.4, "rev-vdW-DF2": 9.9, "RPBE": null, "ωB97M-V": 7.8}, "spread_in_decades": 2.1}, {"celsius": 300, "log10_per_second": {"r²SCAN+rVV10": 9.9, "HSE06-D3(BJ)": 10.0, "rev-vdW-DF2": 10.4, "RPBE": null, "ωB97M-V": 8.7}, "spread_in_decades": 1.7}, {"celsius": 400, "log10_per_second": {"r²SCAN+rVV10": 10.3, "HSE06-D3(BJ)": 10.4, "rev-vdW-DF2": 10.8, "RPBE": null, "ωB97M-V": 9.3}, "spread_in_decades": 1.5}]}]}, "states": {"about": "All of these are r²SCAN+rVV10's, unless a key names another method. An atom's number is its place in the cell, and a bonded neighbour is any atom within about 1.3 times the sum of the covalent radii, which at a saddle can be a mere contact. Energies count from the surface before the step, with any arriving gas far away. An imaginary wavenumber is from DFT's curvature along a direction that the optimiser's model gave, so its size is a lower limit. A slab's gap and edges are those of the whole thin slab at its k-points, surface states and underside included, so they aren't the material's own. Those points omit Γ, so they can overstate even the slab's gap, and serve only to compare states. Where a molecule has no bound empty level, its LUMO is a state of its box. The dipole is the whole cell's, and is positive where its positive end is on top.", "in_order": [{"state": "the surface before the step", "is": "a minimum", "energy_eV": 0.0, "lengths_Å": {"H122–O145": 3.13, "O118–H122": 0.97, "Ti104–O145": 2.0, "Ti126–O145": 1.98}, "bonded_neighbours_Å": {"Ti104": "O111 1.81, O95 1.91, O98 1.99, O145 2.00, O85 2.02, O118 2.07", "O118": "H122 0.97, Ti104 2.07, Ti126 2.11, Ti108 2.49", "H122": "O118 0.97", "Ti126": "O137 1.78, O129 1.82, O119 1.84, O145 1.98, O118 2.11", "O145": "C144 1.44, Ti126 1.98, Ti104 2.00"}, "bader_charges_e": {"Ti104": 2.35, "O118": -1.27, "H122": 0.6, "Ti126": 2.29, "O145": -1.18}, "gap_eV": {"r²SCAN+rVV10": 2.83, "HSE06-D3(BJ)": 3.95}, "band_edges_from_the_vacuum_eV": {"r²SCAN+rVV10": {"highest_filled": -6.87, "lowest_empty": -4.03}, "HSE06-D3(BJ)": {"highest_filled": -7.65, "lowest_empty": -3.7}}, "dipole_e_Å": 0.62}, {"state": "the path's start", "is": "a minimum", "energy_eV": 0.63, "lengths_Å": {"H122–O145": 2.25, "O118–H122": 0.97, "Ti104–O145": 4.05, "Ti126–O145": 1.93}, "other_bonds_since_the_reactants": "Ti108–O118 parted"}, {"state": "the saddle", "is": "a saddle", "energy_eV": 0.86, "lengths_Å": {"H122–O145": 1.26, "O118–H122": 1.15, "Ti104–O145": 3.7, "Ti126–O145": 2.08}, "angles_deg": {"O118–H122–O145": 142, "Ti104–O145–H122": 13, "Ti126–O145–H122": 75}, "imaginary_wavenumber_per_cm": 536, "bonded_neighbours_Å": {"Ti104": "O111 1.79, O118 1.80, O95 1.94, O98 1.96, O85 2.02", "O118": "H122 1.15, Ti104 1.80, Ti126 2.09", "H122": "O118 1.15, O145 1.26, Ti126 2.12", "Ti126": "O129 1.78, O137 1.80, O119 1.82, O145 2.08, O118 2.09, H122 2.12", "O145": "H122 1.26, C144 1.43, Ti126 2.08"}, "bader_charges_e": {"Ti104": 2.31, "O118": -1.2, "H122": 0.62, "Ti126": 2.29, "O145": -1.2}, "gap_eV": {"r²SCAN+rVV10": 2.74, "HSE06-D3(BJ)": 3.83}, "dipole_e_Å": 0.7, "other_bonds_since_the_reactants": "Ti108–O118 parted"}, {"state": "the path's end", "is": "a minimum", "energy_eV": 0.42, "lengths_Å": {"H122–O145": 0.98, "O118–H122": 2.46, "Ti104–O145": 3.32, "Ti126–O145": 2.34}, "bonded_neighbours_Å": {"Ti104": "O118 1.74, O111 1.85, O95 1.94, O98 1.95, O85 1.96", "O118": "Ti104 1.74, Ti126 1.86", "H122": "O145 0.98", "Ti126": "O129 1.79, O137 1.82, O119 1.83, O118 1.86, O145 2.34", "O145": "H122 0.98, C144 1.45, Ti126 2.34"}, "bader_charges_e": {"Ti104": 2.29, "O118": -1.11, "H122": 0.61, "Ti126": 2.31, "O145": -1.18}, "gap_eV": {"r²SCAN+rVV10": 2.79, "HSE06-D3(BJ)": 3.89}, "dipole_e_Å": 0.82, "other_bonds_since_the_reactants": "Ti108–O118 parted"}, {"state": "the surface after the step", "is": "a minimum", "bonded_neighbours_Å": {"Ti104": "O111 1.78, O118 1.79, O98 1.95, O95 1.96, O85 2.03", "O118": "Ti104 1.79, Ti126 1.81", "Ti126": "O129 1.78, O119 1.80, O118 1.81, O137 1.83"}, "bader_charges_e": {"Ti104": 2.31, "O118": -1.14, "Ti126": 2.28}, "gap_eV": {"r²SCAN+rVV10": 2.74, "HSE06-D3(BJ)": 3.86}, "band_edges_from_the_vacuum_eV": {"r²SCAN+rVV10": {"highest_filled": -6.93, "lowest_empty": -4.19}, "HSE06-D3(BJ)": {"highest_filled": -7.71, "lowest_empty": -3.85}}, "dipole_e_Å": 0.51, "other_bonds_since_the_reactants": "Ti108–O118 parted"}, {"state": "the leaving gas", "is": "a molecule of C₂H₆O", "lengths_Å": {"H122–O145": 0.96}, "bonded_neighbours_Å": {"H122": "O145 0.96", "O145": "H122 0.96, C144 1.43"}, "bader_charges_e": {"H122": 0.56, "O145": -1.11}, "homo_lumo_gap_eV": {"r²SCAN+rVV10": 6.34, "HSE06-D3(BJ)": 6.96}}]}, "structures": {"about": "Positions in Å of the reacting groups and the atoms that hold them, with the vacuum along +z. The slab is periodic in its plane, so two bonded atoms may be printed a cell apart. The minima and saddles are r²SCAN+rVV10's.", "the path's start": "O85 7.55 1.79 13.52; O95 5.68 1.69 15.07; O98 9.42 1.69 15.08; Ti104 7.54 1.40 15.50; O111 7.56 -0.26 16.06; O118 7.52 2.18 17.23; O119 7.59 4.68 16.56; H122 7.81 1.52 17.87; Ti126 7.90 4.04 18.29; O129 8.60 5.48 19.04; O137 6.33 3.78 19.14; C143 10.79 1.80 20.42; C144 10.17 3.10 19.95; O145 9.33 2.87 18.82; H146 10.01 1.08 20.71; H147 11.44 1.97 21.28; H148 11.39 1.35 19.62; H149 9.58 3.55 20.76; H150 10.96 3.82 19.68", "the saddle": "O85 7.55 1.81 13.51; O95 5.66 1.61 15.04; O98 9.43 1.62 15.06; Ti104 7.54 1.38 15.48; O111 7.57 -0.28 16.14; O118 7.53 2.35 17.00; O119 7.57 5.03 16.91; H122 8.32 2.00 17.76; Ti126 7.66 3.92 18.36; O129 8.48 4.98 19.53; O137 6.01 3.63 19.02; C143 9.92 0.37 19.60; C144 9.22 1.68 19.89; O145 9.06 2.43 18.68; H146 9.35 -0.22 18.89; H147 10.04 -0.21 20.52; H148 10.91 0.55 19.18; H149 8.23 1.50 20.33; H150 9.79 2.29 20.59", "the path's end": "O85 7.55 1.81 13.44; O95 5.65 1.49 15.00; O98 9.47 1.43 14.97; Ti104 7.56 1.40 15.36; O111 7.58 -0.21 16.26; O118 7.66 2.75 16.45; O119 7.48 5.27 17.16; H122 8.24 0.88 17.94; Ti126 7.64 3.69 18.06; O129 8.87 4.19 19.27; O137 6.01 3.35 18.78; C143 9.94 -0.15 19.53; C144 9.03 1.03 19.76; O145 8.60 1.60 18.51; H146 9.42 -0.95 18.99; H147 10.28 -0.56 20.48; H148 10.81 0.14 18.94; H149 8.14 0.74 20.34; H150 9.53 1.84 20.28"}, "notes_on_the_results": {"doubts": ["The path's start lies 0.63 eV above the surface before the step. No path up to it was converged, so a higher saddle may lie there.", "Another proposed path, which might be lower, came to nothing in DFT. It reacted in another way first."]}, "run_times": ["search for the lowest product with the learned potential PET-MAD and D3(BJ), 2 runs (150 to 159 atoms): 1,046 to 1,076 s each on 16 vCPUs (AMD EPYC).", "first guesses at the step's saddles with the learned potential PET-MAD and D3(BJ), 2 runs (150 to 159 atoms): 884 to 1,131 s each on 16 vCPUs (AMD EPYC, Intel Xeon).", "relaxations with a learned potential, and not DFT, 2 runs (141 to 150 atoms): 18 to 72 s each on one shared H100.", "checks of the proposed structures with the learned potential PET-MAD and D3(BJ), 3 runs (150 to 159 atoms): 81 to 435 s each on 8 vCPUs (AMD EPYC, Intel Xeon).", "r²SCAN+rVV10 relaxation in our DFT code, with the learned potential PET-MAD choosing the steps, 11 runs (126 to 150 atoms): 74 to 292 s each on 16 vCPUs (AMD EPYC, Intel Xeon).", "r²SCAN+rVV10 single point in our DFT code, with a search for lower electronic states, 15 runs (126 to 150 atoms): 214 to 1,370 s each on 16 vCPUs (AMD EPYC, Intel Xeon, Intel Xeon 6975P-C).", "r²SCAN+rVV10 relaxation of a molecule in our DFT code, with the learned potential PET-MAD choosing the steps (33 atoms): 237 s on 16 vCPUs (AMD EPYC).", "r²SCAN+rVV10 single point of a molecule in our DFT code, with a search for lower electronic states (33 atoms): 43 s on 16 vCPUs (AMD EPYC).", "search for the step's paths with the learned potential PET-MAD and D3(BJ) (150 atoms): 7,602 s on 16 vCPUs (AMD EPYC).", "searches for saddles and their ends with a learned potential, and not DFT, 3 runs (150 atoms): 40 to 408 s each on one shared H100.", "turning groups about their bonds, with no energies: 3 s on 4 vCPUs (AMD EPYC).", "r²SCAN+rVV10 search for saddles and their ends in our DFT code, with the learned potential PET-MAD choosing the steps (150 atoms): 9,843 s on 16 vCPUs (Intel Xeon).", "r²SCAN+rVV10 relaxation of a molecule in our DFT code, with the learned potential PET-MAD choosing the steps, 2 runs (9 atoms): 18 to 26 s each on 8 vCPUs (AMD EPYC).", "r²SCAN+rVV10 single point of a molecule in our DFT code, with a search for lower electronic states, 2 runs (9 atoms): 28 to 29 s each on 8 vCPUs (AMD EPYC, AMD EPYC 9755).", "rev-vdW-DF2 single point in our DFT code, with a search for lower electronic states, 2 runs (141 to 150 atoms): 139 to 272 s each on 16 vCPUs (AMD EPYC, Intel Xeon).", "RPBE single point in our DFT code, with a search for lower electronic states, 2 runs (141 to 150 atoms): 188 to 401 s each on 16 vCPUs (AMD EPYC, Intel Xeon).", "HSE06-D3(BJ) single point in our DFT code, with a search for lower electronic states, 2 runs (141 to 150 atoms): 36 s each on one H100.", "ωB97M-V single point in our DFT code, with a search for lower electronic states, 2 runs (141 to 150 atoms): 99 to 100 s each on one H100.", "rev-vdW-DF2 single point of a molecule in our DFT code, with a search for lower electronic states (9 atoms): 18 s on 8 vCPUs (AMD EPYC 9755).", "RPBE single point of a molecule in our DFT code, with a search for lower electronic states (9 atoms): 12 s on 8 vCPUs (Intel Xeon).", "HSE06-D3(BJ) single point of a molecule in our DFT code, with a search for lower electronic states (9 atoms): 25 s on 8 vCPUs (AMD EPYC 9755).", "ωB97M-V single point of a molecule in our DFT code, with a search for lower electronic states (9 atoms): 71 s on 8 vCPUs (AMD EPYC 9755).", "rev-vdW-DF2 single points on 3 structures in our DFT code, with a search for lower electronic states (150 atoms): 362 s on 16 vCPUs (AMD EPYC).", "RPBE single points on 3 structures in our DFT code, with a search for lower electronic states (150 atoms): 337 s on 16 vCPUs (AMD EPYC).", "HSE06-D3(BJ) single points on 3 structures in our DFT code, with a search for lower electronic states (150 atoms): 108 s on one H100.", "ωB97M-V single points on 3 structures in our DFT code, with a search for lower electronic states (150 atoms): 324 s on one H100.", "r²SCAN+rVV10 force constants by finite differences in our DFT code, 4 runs (141 to 150 atoms): 1,145 to 6,154 s each on 16 vCPUs (AMD EPYC, Intel Xeon).", "r²SCAN+rVV10 force constants by finite differences in our DFT code (9 atoms): 218 s on 8 vCPUs (Intel Xeon)."]}